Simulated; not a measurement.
{"formula": "AgCuCdSiS4", "space_group": "I-4", "property": "point defect", "of": {"defect": "Cd vacancy"}, "method": {"name": "r²SCAN supercell at one k-point, searched from several starting structures in PBEsol, corrected for its size, and set against HSE06's band edges", "program": "VASP 6.6.1, with our DFT code for the band edges and the permittivity, and pydefect 0.10.1 for the correction", "known_error": "This sort of defect wasn't checked systematically, but donors' levels deeper than 0.1 eV were 0.4 eV from measured ones on average, and anion vacancies' 0.6 eV; formation energies were 0.5 eV off for Schottky and Frenkel pairs, nearly all in halides, and a like calculation of neutral oxygen vacancies was 0.8 eV off."}, "notes": ["Charges from +2 to −2 were calculated, in a supercell of 48 atoms whose images lie 10.3 Å apart. There, at one mean-value k-point, away from Γ, VASP relaxed 20 defect structures with PBEsol, and then, with r²SCAN, the best at each charge that the defect held. A relaxation stops, often at its first step in the second functional, once it is predicted to gain under 4 meV more in the first or 8 meV in the second, and that gain is counted. One that runs out of steps may have up to 50 meV left. The size correction (after Kumagai and Oba) uses a static permittivity of 8.5 to 9.9 by axis.", "At a charge of 0 or above, the vacancy's holes can bond the anions around it in many ways. So further starting structures brought those anions together, or moved one towards the empty site. The most promising new structures, if any, were also relaxed in r²SCAN, and count where it finds them clearly lower. A still lower one isn't ruled out.", "The remaining notes are on the crystal's structure and ground state.", "r²SCAN puts Cu's and Ag's filled d levels too high, so such a compound's gap is typically 0.6 to 1.1 eV too narrow, and can close."], "caution": "Some of these results are doubtful; see the notes after them.", "values": {"host_band_gap_eV": 2.12, "stable_charges": [0, -1, -2], "further_charges_may_be_stable": true, "transition_levels": [{"charges": "0/-1", "above_valence_band_eV": 0.1, "below_conduction_band_eV": 2.02}, {"charges": "-1/-2", "above_valence_band_eV": 0.51, "below_conduction_band_eV": 1.61}], "formation_energy_with_fermi_level_at_valence_band_top_eV": {"+2": 2.53, "+1": 2.48, "0": 2.4, "-1": 2.5, "-2": 3.01}, "formation_energy_with_fermi_level_in_mid_gap_eV": 0.89, "growth_for_these_energies": {"favours_the_defect": "most", "chemical_potentials_from_elements_at_0_K_eV": {"Cd": -1.21}, "in_equilibrium_with": ["the phases into which the crystal would decompose, in its place", "solid Cu₂CdSiS₄ from the Materials Project", "solid Cd₂SiS₄ from Alexandria", "solid Cu₃SiS₄ from Alexandria"]}, "opposite_growth": {"chemical_potentials_from_elements_at_0_K_eV": {"Cd": -1.0}, "in_equilibrium_with": ["the phases into which the crystal would decompose, in its place", "elemental Ag", "solid Ag₂CdSiS₄ (structure by analogy)", "solid Cd₂SiS₄ from Alexandria"], "adds_to_formation_energy_eV": 0.21}, "unpaired_electrons": {"0": 0, "-1": 1, "-2": 0}}, "structure": {"cell": {"a": 5.555, "c": 10.663}, "sites": [["Ag", "2a", 0, 0, 0], ["Cu", "2b", 0, 0, 0.5], ["Cd", "2c", 0, 0.5, 0.25], ["Si", "2d", 0, 0.5, 0.75], ["S", "8g", 0.1992, 0.2644, 0.6291]], "relaxed_in": "r²SCAN", "starting_structure": "a calculated one from the Open Quantum Materials Database"}, "ground_state": {"method": "r²SCAN", "program": "our DFT code", "energy_above_hull_meV_per_atom": 11, "magnetic_order": "none"}, "notes_on_the_results": {"notes": ["Aligned by the mean electrostatic potential, HSE06's valence-band top lies 0.68 eV below r²SCAN's, and its conduction-band bottom 0.17 eV above r²SCAN's, whose gap is 1.27 eV with the supercell's settings. Unless it is said below, a deep level stays put while those edges move, so its depth changes by that edge's shift.", "No positive state was found to be stable in the gap (though the crossing (+1/0) lies only 0.07 eV inside the valence band). At a charge of −1 the hole has a wide orbital made of the band's own states, so that hole's energy is counted from the valence-band top, and moves with it from r²SCAN to HSE06.", "At a charge of −2, its 4 nearest S (at first 2.57 Å away) move about 0.1 Å inwards. At a charge of −1, with one unpaired electron and 45% of the atoms' spin on five Cu, its 4 nearest S (at first 2.57 Å away) move about 0.1 Å inwards. At a charge of 0, one S atom nearby moves 1.1 Å towards the site, and then has 1 S at 2.16 Å, 1 Si at 2.27 Å and 1 Ag at 2.56 Å, while one other S atom moves 0.8 Å towards the site.", "At a charge of +2 it or the atoms near it can rearrange, but the best such structure that was found misses being stable by 0.13 eV where it comes nearest: one S atom nearby moves 3.0 Å, into the empty site, and then has 2 S at 2.13 Å.", "These energies put the crystal 11 meV per atom above its competing phases of other formulas, which is within the functional's error, so it is taken as level with them, which narrows the chemical potentials' range or fixes them.", "The following capture's numbers are only for information, and aren't settled, since a carrier has a wide orbital, which so small a cell confines. At a charge of −1 the defect can capture an electron from the conduction-band bottom, which frees 1.61 eV. The atoms then move, by 1.1 amu^½ Å in mass-weighted distance, and give 0.10 eV to phonons, so the emission peaks at 1.51 eV. Of that relaxation, 0.08 eV is the correction for the cell's size, mostly for the ions' polarisation beyond it. The motion and its forces are only those within the cell. They relax too little within the cell for the phonons' energy to be told from noise, but by a classical estimate the band is 0.17 eV wide at half its height at 300 K. As it came, that energy is 36 meV, for a Huang–Rhys factor of 2.7, which is only for information. The two states' parabolas cross 5.8 eV up, which is the classical barrier to capture without light. Any error in HSE06's gap passes into these energies.", "With the Fermi level at the conduction-band bottom, Ag on Cd's site and a distant vacancy of Ag together cost 0.7 eV less, so there this vacancy may turn into such a pair.", "With the Fermi level less than 0.61 eV below the conduction-band bottom its energy is below zero, so it would form until it had pushed the Fermi level back.", "At a charge of +1, where it isn't stable, the last carriers may be the band's own, which only so small a cell holds near the defect. Only the nearest neighbours are listed, so longer bonds may be left out."]}, "run_times": {"this_property": ["Our DFT code, r²SCAN single point (8 atoms, 4×4×4 k-mesh): 8 s on 4 vCPUs (AMD EPYC).", "Our DFT code, HSE06 single point with band energies (8 atoms, 5×5×5 k-mesh, bands at 1 k-point): 57 s on 16 vCPUs (AMD EPYC).", "Our DFT code, r²SCAN single point with band energies (8 atoms, 128 k-points, bands at 4 k-points): 10 s on 4 vCPUs (AMD EPYC).", "Our DFT code, r²SCAN DFPT Γ-point phonons, permittivity and Born charges with their ground state (8 atoms, 128 k-points, further k-points of its own for the field's response): 43 s on 16 vCPUs (AMD EPYC).", "pydefect, finite-size charge corrections, 20 runs: 2 to 3 s each on 4 vCPUs (AMD EPYC), summing to 55 s.", "Its runs, timed or not, include those on the perfect crystal, and any on an element, but not those behind its hull of competing phases."]}}